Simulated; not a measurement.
{"formula": "Ir2CoGa", "space_group": "Fm-3m", "property": "plasma frequency and Fermi velocity", "method": {"name": "r²SCAN", "program": "The DFT code and BoltzTraP2 26.3.1", "known_error": "In our tests on 28 metals, its plasma frequencies missed the measured ones by 13% in the median and were mostly too high, most of all in the magnets Fe and FeSn, at 1.7 and 2.6 times the measured."}, "notes": ["BoltzTraP2 interpolated the bands from 145 irreducible k-points. The sums over the Fermi surface are at 300 K, without spin–orbit coupling. The plasma frequency is Drude's, unscreened. All electrons are taken to have one mean free path λ, which isn't calculated. Correlations that make electrons heavier are left out.", "These are the figures of the magnetic order that is given, and can change much with that order.", "The remaining notes are on the crystal's structure and ground state.", "r²SCAN puts the magnetic metals Cr, Fe and Co too low in energy beside many of their compounds, so one that has been made can seem unstable, most of all where that element is among its competing phases.", "r²SCAN can give a metal moments that are too large, or that the real one lacks, and can choose the wrong order."], "values": {"plasma_frequency_eV": 4.91, "rms_fermi_velocity_1e5_m_per_s": 3.16, "resistivity_times_mean_free_path_1e-16_ohm_m2": 11.6, "spin_polarisation_of_current_percent": 84}, "structure": {"cell": {"a": 5.974}, "sites": [["Ir", "8c", 0.25, 0.25, 0.25], ["Co", "4a", 0, 0, 0], ["Ga", "4b", 0.5, 0.5, 0.5]], "relaxed_in": "r²SCAN", "starting_structure": "a calculated one from the Alexandria database"}, "ground_state": {"method": "r²SCAN", "program": "dft", "energy_above_hull_meV_per_atom": 33, "magnetic_order": "ferromagnetic"}, "notes_on_the_results": {"notes": ["The mean plasma frequency is 4.71 eV for the majority spin and 1.39 eV for the minority spin, which add in squares. In these sums the two spins have 0.18 and 1.05 states per eV and atom, with root-mean-square velocities of 7.85 and 0.97 × 10⁵ m/s. With one relaxation time, the current's spin polarisation is 84%, in favour of the majority spin."]}, "run_times": {"this_property": ["r²SCAN single point with band energies, 3 runs (4 atoms, 16×16×16 k-mesh, spin-polarised): from 11 s (bands at 56 k-points) to 17 s (bands at 320 k-points) on 4 vCPUs (AMD EPYC), summing to 43 s.", "BoltzTraP2, band interpolation and Boltzmann transport, 2 runs (4 atoms, 11 bands): 27 s (145 irreducible k-points) and 32 s (56 irreducible k-points) on 4 vCPUs (Intel Xeon).", "Together these used 6.8 vCPU-minutes."]}}